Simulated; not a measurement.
{"formula": "KNaAl2Br8", "space_group": "R-3", "property": "band gap", "method": {"name": "HSE06, without phonons or spin–orbit coupling, but for the values that name the coupling", "program": "dft"}, "notes": ["HSE06's band edges were sought on its k-mesh, at points where the ground state's bands lie at or near their edges, and where its own levels pointed to a narrower gap. So a place that symmetry doesn't fix is usually taken from those bands, and is only rough.", "The change that spin–orbit coupling makes to the gap is from HSE06 made self-consistent with it.", "Coordinates of k are in the reciprocal axes of the conventional cell."], "values": {"band_gap_eV": 5.52, "gap_type": "indirect, but nearly direct", "valence_top_at": "near k = (0.19, 0.38, 1.17)", "conduction_bottom_at": "Γ", "least_direct_gap_eV": 5.54, "least_direct_gap_at": "Γ", "band_gap_with_spin_orbit_eV": 5.39, "gap_type_with_spin_orbit": "direct", "valence_top_with_spin_orbit_at": "Γ", "least_direct_gap_with_spin_orbit_eV": 5.39}, "structure": {"cell": {"a": 6.728, "c": 28.563}, "sites": [["K", "3a", 0, 0, 0], ["Na", "3b", 0, 0, 0.5], ["Al", "6c", 0, 0, 0.2527], ["Br", "6c", 0, 0, 0.3332], ["Br", "18f", -0.0051, 0.3538, 0.4393]], "relaxed_in": "r²SCAN+rVV10", "starting_structure": "a calculated one from the Alexandria database"}, "ground_state": {"method": "r²SCAN+rVV10", "program": "dft", "energy_above_hull_meV_per_atom": 8, "band_gap_eV": 4.93, "magnetic_order": "none"}, "notes_on_the_results": {"on_the_method": {"known_error": "In our tests on ten ionic halides to which it gave 4 to 6 eV, HSE06 was 1.1 to 2.6 eV narrower than the measured band gap."}}, "run_times": {"this_property": ["HSE06 single point with band energies (12 atoms, 16 k-points, bands at 5 k-points): 14 s on 16 vCPUs (Intel Xeon).", "r²SCAN+SOC single point with band energies (12 atoms, 25 k-points, with a search for the band edges over many further k-points): 21 s on 16 vCPUs (Intel Xeon).", "HSE06+SOC single point with band energies (12 atoms, 16 k-points, bands at 2 k-points): 2.1 min on 16 vCPUs (Intel Xeon).", "r²SCAN single point, 2 runs (12 atoms): 9 s (32 k-points) and 19 s (108 k-points) on 4 vCPUs (Intel Xeon).", "r²SCAN single point with band energies (12 atoms, 32 k-points, bands at 51 k-points): 7 s on 16 vCPUs (Intel Xeon).", "r²SCAN single point with band energies (12 atoms, 32 k-points, bands at 33 k-points): 23 s on 4 vCPUs (Intel Xeon).", "Together these used 49 vCPU-minutes."]}}